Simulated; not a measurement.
{"formula": "Y2SiSe", "space_group": "I4_1/amd", "property": "plasma frequency and Fermi velocity", "method": {"name": "r²SCAN", "program": "The DFT code and BoltzTraP2 26.3.1", "known_error": "In our tests on 28 metals, its plasma frequencies missed the measured ones by 13% in the median and were mostly too high, most of all in the magnets Fe and FeSn, at 1.7 and 2.6 times the measured."}, "notes": ["BoltzTraP2 interpolated the bands from 13022 irreducible k-points. The sums over the Fermi surface are at 300 K, without spin–orbit coupling. The plasma frequency is Drude's, unscreened. All electrons are taken to have one mean free path λ, which isn't calculated. Correlations that make electrons heavier are left out."], "values": {"plasma_frequency_eV": 1.82, "rms_fermi_velocity_1e5_m_per_s": 4.91, "resistivity_times_mean_free_path_1e-16_ohm_m2": 76.0, "lowest_plasma_frequency_eV": 1.79, "highest_plasma_frequency_eV": 1.89, "resistivity_times_mean_free_path_along_best_axis_1e-16_ohm_m2": 70.9, "resistivity_times_mean_free_path_along_worst_axis_1e-16_ohm_m2": 78.9}, "structure": {"origin_choice": 2, "cell": {"a": 5.81, "c": 11.712}, "sites": [["Y", "8e", 0, 0.25, 0.1197], ["Si", "4a", 0, 0.75, 0.125], ["Se", "4b", 0, 0.25, 0.375]], "relaxed_in": "r²SCAN", "starting_structure": "a calculated one from the Alexandria database"}, "ground_state": {"method": "r²SCAN", "program": "dft", "energy_above_hull_meV_per_atom": 12, "magnetic_order": "none"}, "notes_on_the_results": {"notes": ["The plasma frequency is 1.79 eV in the ab plane and 1.89 along c, with a root mean square of 1.82. On their own k-mesh, these sums have 0.13 states per eV and atom at the Fermi level.", "The resistivity times λ is 78.9 × 10⁻¹⁶ Ω m² in the ab plane and 70.9 along c, with a harmonic mean of 76.0."]}, "run_times": {"this_property": ["r²SCAN single point with band energies, 2 runs (8 atoms, 245 k-points): 12 s (bands at 46 k-points) and 21 s (bands at 105 k-points) on 4 vCPUs (AMD EPYC).", "r²SCAN single point with band energies, 18 runs (8 atoms, 245 k-points): from 11 s (bands at 320 k-points) to 34 s (bands at 2,170 k-points) on 16 vCPUs (AMD EPYC), summing to 6.8 min.", "BoltzTraP2, band interpolation and Boltzmann transport, 5 runs (8 atoms, 7 bands): from 5 s (105 irreducible k-points) to 27 s (1,590 irreducible k-points) on 4 vCPUs (AMD EPYC), summing to 53 s.", "BoltzTraP2, band interpolation and Boltzmann transport, 2 runs (8 atoms, 7 bands): 2.2 min (4,641 irreducible k-points) and 14 min (13,022 irreducible k-points) on 32 vCPUs.", "Together these used 11 vCPU-hours."]}}